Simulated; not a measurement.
{"material": "Rh on AlGaN₂(0001)", "family": "contacts to nitride semiconductors", "design": {"semiconductor": "AlGaN2", "face": "(0001)", "contact": "Rh"}, "name": "Rh on AlGaN₂(0001)", "semiconductor": "AlGaN2", "semiconductor_face": "(0001)", "contact": "Rh", "contact_structure": "fcc", "contact_space_group": "Fm-3m", "spin": "none, so any magnetic order is left out", "terminating_element": null, "segregated_element": null, "method": "Periodic cells of alternating semiconductor and contact, each with two interfaces and its own orientation of the contact, which takes the strain. The learned potential PET-MAD chose each cell's endings and arrangement. Our DFT code then relaxed all but the semiconductor's middle in r²SCAN (PAW, 480 eV). A barrier joins r²SCAN's Fermi level to the bulk's HSE06 band edges through the electrostatic potential in that middle, with spin–orbit coupling in the valence edge. It is the named face's, and the interface energy is the mean of that face's and the opposite one's. The interface energy is against the bulk semiconductor and the strained contact, whose strain energy is the learned potential's, at the chemical potentials given, which are in the middle of any range that is left free, and against the pure element for any added atoms. That with no reservoir has each cell at the potentials that favour it least, of those that the two crystals allow with the difference between the two mixed elements held as given. A relaxation has settled once its forces are under 0.12 eV/Å and the next step promises under 0.03 eV, or once they are under 0.35 eV/Å and two steps have gained under 0.03 eV.", "check_against_measurements": {"summary": "This method failed its comparison with measurements on such contacts. Against published electron barriers of 13 contacts on GaN and AlN, it was 1.16 eV off (root mean square), though studies of n-type and p-type layers differ by more than that among themselves. Within one study, the difference between two contacts was 1.00 eV off, which is worse than the 0.42 eV of predicting none. AlGaN₂, BN, most compounds and interface energies are unchecked. That comparison came before the search was made to favour stoichiometric faces, and a rerun of most of its cases was still worse than predicting none. The calculated gaps of GaN and AlN are 3.15 and 5.61 eV, against a measured 3.43 (Liu et al., MRS Proceedings) and 6.02 (Physical Review B 82, 075208, 2010). So these values are this method's, and aren't known to be a real contact's.", "properties": {}}, "notes": ["across this face the ordered alloy is a stack of pure planes, and each face is tried with only three of its four endings, so which parent compound's layer the contact meets, and a surplus of up to a plane, needn't be a preference", "on this polar face the barrier is rough, as the potential's slope in the semiconductor's middle is followed in a straight line to the face", "every interface is clean and at 0 K; the search lets the outer 3 to 4 Å of each crystal mix, which for a reactive metal can take up most or all of the contact, as that may be only 11 Å thick", "the search is short and can miss the lowest arrangement, and the barriers have no image lowering or band bending", "the k-mesh is shifted to leave out the zone's centre, so states at a band's very edge aren't sampled; a negative barrier means that the Fermi level lies in the band, and its size is rough", "VASP supplied the band edges' small steps from the k-mesh to the true extrema, and the spin–orbit shift", "the two mixed elements' chemical potentials differ as the energies of formation of AlN and GaN do, or as nearly as the contact allows", "in choosing the cells, any more or less N than a stoichiometric face has was priced at whichever end of the semiconductor's range of chemical potentials favours it least", "AlGaN₂ is an ordered crystal, which stands for the alloy with equal parts", "the search could add or remove outer atoms, so the element that meets the contact needn't be the one that usually ends this face"], "caution": "Some of these results are doubtful; see the notes after them.", "electron_barrier_eV": 2.54, "hole_barrier_eV": 1.64, "hse06_band_gap_eV": 4.18, "interface_energy_J_per_m2": 1.1, "interface_energy_with_no_reservoir_J_per_m2": 1.63, "values_are": "means over the cells", "cells_without_a_result": 0, "barrier_standard_error_eV": 0.14, "barrier_standard_error_is": "from the 0.27 eV by which such a contact's cells usually scatter", "chemical_potentials_against_the_elements_eV": {"Al": -2.6, "Ga": -0.65, "N": -0.65, "Rh": 0.0}, "cells": [{"contact_face": "(111)", "contact_strains_percent": [1.4, 1.4], "area_angstrom2": 25.7, "formula": "Al12Ga15N24Rh28", "electron_barrier_eV": 2.57, "hole_barrier_eV": 1.62, "interface_energy_J_per_m2": 0.92, "rough_electron_barrier_at_the_opposite_face_eV": 2.43, "k_mesh": [6, 6, 1], "largest_force_eV_per_angstrom": 0.083, "relaxation_settled": true, "thickest_mixed_layer_angstrom": 2.1, "contact_atoms": 28, "contact_atoms_over_3.6_angstrom_from_the_semiconductors": 17, "structure_from_the_learned_potential": {"lattice_angstrom": [[0.0, 5.448, 0.0], [-4.718, -2.724, 0.0], [-0.299, 2.533, 37.806]], "species": ["Rh", "Rh", "Rh", "Rh", "Ga", "Rh", "Rh", "Rh", "Rh", "Ga", "Ga", "N", "N", "N", "Al", "Al", "Al", "N", "N", "N", "Ga", "Ga", "Ga", "N", "N", "N", "Al", "Al", "Al", "N", "N", "N", "Ga", "Ga", "Ga", "N", "N", "N", "Al", "Al", "Al", "N", "N", "N", "Ga", "Ga", "Ga", "N", "N", "N", "Al", "Al", "Al", "N", "N", "N", "Ga", "Ga", "Ga", "Rh", "Rh", "Rh", "Rh", "Rh", "Rh", "Rh", "Rh", "Rh", "Rh", "Rh", "Rh", "Rh", "Rh", "Rh", "Rh", "Rh", "Rh", "Rh", "Rh"], "cartesian_positions_angstrom": [[-2.84, -0.72, -14.048], [-0.482, 0.693, -14.05], [-2.84, 2.005, -14.018], [-0.457, 3.368, -14.035], [-1.143, -0.638, -11.999], [-3.65, -2.12, -11.853], [-1.299, 2.074, -11.776], [-3.577, 0.576, -11.765], [-2.047, 4.248, -9.876], [-4.541, -0.758, -9.812], [-2.929, 1.895, -9.809], [-0.002, 1.818, -7.891], [-3.143, 1.809, -7.888], [-1.568, -0.905, -7.847], [-1.569, 2.744, -7.312], [-0.014, -0.009, -7.334], [-3.126, -0.009, -7.31], [-3.151, 0.004, -5.423], [0.002, 0.003, -5.439], [-1.573, 2.719, -5.424], [-4.718, -0.909, -4.756], [-1.572, 4.541, -4.763], [-3.148, 1.818, -4.757], [-4.718, -0.908, -2.798], [-1.573, 4.54, -2.798], [-3.145, 1.816, -2.798], [-3.145, 0.0, -2.226], [0.0, 0.0, -2.226], [-1.573, 2.724, -2.226], [-3.145, 0.0, -0.334], [0.0, 0.0, -0.334], [-1.573, 2.724, -0.334], [-4.718, -0.908, 0.334], [-1.573, 4.54, 0.334], [-3.145, 1.816, 0.334], [-4.718, -0.908, 2.3], [-1.573, 4.54, 2.3], [-3.145, 1.816, 2.3], [-3.145, 0.0, 2.872], [0.0, 0.0, 2.872], [-1.573, 2.724, 2.872], [-3.146, 0.001, 4.767], [-0.002, 0.0, 4.767], [-1.574, 2.726, 4.767], [-4.719, -0.907, 5.427], [-1.574, 4.541, 5.434], [-3.146, 1.817, 5.428], [0.0, 1.817, 7.39], [-3.146, 1.817, 7.392], [-1.572, -0.907, 7.405], [-3.152, 0.004, 7.963], [-1.572, 2.718, 7.963], [-4.712, -2.718, 7.963], [-3.158, 0.007, 9.863], [-1.573, 2.714, 9.862], [-4.71, -2.715, 9.863], [-1.574, -0.906, 10.51], [-3.146, 1.818, 10.59], [-4.72, -0.906, 10.602], [-3.916, 3.174, 12.884], [-3.929, 0.467, 12.885], [-1.58, 1.808, 12.885], [-1.569, -0.907, 12.977], [-4.716, -0.907, 15.061], [-2.368, 3.174, 15.07], [-4.704, 1.809, 15.071], [-2.353, 0.468, 15.071], [-0.787, 3.177, 17.22], [-3.141, 1.818, 17.237], [-0.779, 0.455, 17.22], [-3.142, -0.901, 17.222], [-1.567, 1.816, 19.422], [-3.927, 0.454, 19.416], [-1.568, -0.907, 19.414], [-3.93, -2.266, 19.412], [-2.352, 0.449, 21.611], [-4.72, -0.903, 21.609], [-2.366, 3.179, 21.603], [-4.711, 1.82, 21.555]]}, "structure_relaxed_in_r2scan": {"lattice_angstrom": [[0.0, 5.448, 0.0], [-4.718, -2.724, 0.0], [-0.291, 2.516, 37.798]], "species": ["Rh", "Rh", "Rh", "Rh", "Ga", "Rh", "Rh", "Rh", "Rh", "Ga", "Ga", "N", "N", "N", "Al", "Al", "Al", "N", "N", "N", "Ga", "Ga", "Ga", "N", "N", "N", "Al", "Al", "Al", "N", "N", "N", "Ga", "Ga", "Ga", "N", "N", "N", "Al", "Al", "Al", "N", "N", "N", "Ga", "Ga", "Ga", "N", "N", "N", "Al", "Al", "Al", "N", "N", "N", "Ga", "Ga", "Ga", "Rh", "Rh", "Rh", "Rh", "Rh", "Rh", "Rh", "Rh", "Rh", "Rh", "Rh", "Rh", "Rh", "Rh", "Rh", "Rh", "Rh", "Rh", "Rh", "Rh"], "cartesian_positions_angstrom": [[-2.857, -0.713, -14.031], [-0.49, 0.694, -14.05], [-2.86, 2.001, -14.003], [-0.492, 3.373, -14.02], [-1.173, -0.626, -12.01], [-3.647, -2.1, -11.858], [-1.323, 2.03, -11.781], [-3.652, 0.603, -11.778], [-2.004, 4.207, -9.888], [-4.52, -0.73, -9.813], [-2.922, 1.881, -9.809], [0.007, 1.82, -7.889], [-3.137, 1.806, -7.882], [-1.564, -0.906, -7.829], [-1.562, 2.742, -7.313], [-0.007, -0.009, -7.336], [-3.118, -0.01, -7.306], [-3.147, 0.002, -5.414], [0.009, 0.003, -5.432], [-1.568, 2.717, -5.417], [-4.715, -0.912, -4.758], [-1.566, 4.54, -4.768], [-3.144, 1.817, -4.759], [-4.718, -0.908, -2.798], [-1.573, 4.54, -2.798], [-3.145, 1.816, -2.798], [-3.145, 0.0, -2.226], [0.0, 0.0, -2.226], [-1.573, 2.724, -2.226], [-3.145, 0.0, -0.334], [0.0, 0.0, -0.334], [-1.573, 2.724, -0.334], [-4.718, -0.908, 0.334], [-1.573, 4.54, 0.334], [-3.145, 1.816, 0.334], [-4.718, -0.908, 2.3], [-1.573, 4.54, 2.3], [-3.145, 1.816, 2.3], [-3.145, 0.0, 2.872], [0.0, 0.0, 2.872], [-1.573, 2.724, 2.872], [-3.144, -0.001, 4.763], [-0.002, -0.001, 4.763], [-1.573, 2.726, 4.763], [-4.718, -0.908, 5.426], [-1.573, 4.54, 5.434], [-3.146, 1.816, 5.426], [-0.0, 1.816, 7.381], [-3.146, 1.816, 7.381], [-1.573, -0.908, 7.399], [-3.154, 0.004, 7.966], [-1.573, 2.714, 7.966], [-4.711, -2.719, 7.966], [-3.159, 0.007, 9.859], [-1.573, 2.708, 9.858], [-4.707, -2.716, 9.859], [-1.574, -0.91, 10.506], [-3.147, 1.816, 10.607], [-4.718, -0.908, 10.613], [-3.928, 3.173, 12.89], [-3.931, 0.449, 12.881], [-1.573, 1.816, 12.883], [-1.564, -0.904, 12.967], [-4.711, -0.905, 15.058], [-2.37, 3.176, 15.068], [-4.699, 1.812, 15.077], [-2.355, 0.476, 15.07], [-0.785, 3.175, 17.233], [-3.14, 1.822, 17.254], [-0.776, 0.456, 17.23], [-3.139, -0.899, 17.23], [-1.569, 1.816, 19.419], [-3.93, 0.457, 19.418], [-1.57, -0.906, 19.415], [-3.929, -2.266, 19.416], [-2.352, 0.456, 21.598], [-4.718, -0.905, 21.591], [-2.362, 3.187, 21.594], [-4.711, 1.822, 21.568]]}}, {"contact_face": "(100)", "contact_strains_percent": [2.4, 1.4], "area_angstrom2": 60.0, "formula": "Al28Ga33N56Rh58", "electron_barrier_eV": 2.63, "hole_barrier_eV": 1.55, "interface_energy_J_per_m2": 1.25, "rough_electron_barrier_at_the_opposite_face_eV": 2.14, "k_mesh": [6, 2, 1], "largest_force_eV_per_angstrom": 0.104, "relaxation_settled": true, "thickest_mixed_layer_angstrom": 0.1, "contact_atoms": 58, "contact_atoms_over_3.6_angstrom_from_the_semiconductors": 38, "structure_from_the_learned_potential": {"lattice_angstrom": [[0.0, 5.448, 0.0], [-11.009, -2.724, 0.0], [-4.559, -2.582, 35.653]], "species": ["Rh", "Rh", "Rh", "Rh", "Rh", "Rh", "Rh", "Rh", "Rh", "Rh", "Rh", "Rh", "Rh", "Rh", "Rh", "Rh", "Ga", "Ga", "Ga", "Ga", "Rh", "Rh", "Ga", "N", "N", "N", "N", "N", "N", "N", "Al", "Al", "Al", "Al", "Al", "Al", "Al", "N", "N", "N", "N", "N", "N", "N", "Ga", "Ga", "Ga", "Ga", "Ga", "Ga", "Ga", "N", "N", "N", "N", "N", "N", "N", "Al", "Al", "Al", "Al", "Al", "Al", "Al", "N", "N", "N", "N", "N", "N", "N", "Ga", "Ga", "Ga", "Ga", "Ga", "Ga", "Ga", "N", "N", "N", "N", "N", "N", "N", "Al", "Al", "Al", "Al", "Al", "Al", "Al", "N", "N", "N", "N", "N", "N", "N", "Ga", "Ga", "Ga", "Ga", "Ga", "Ga", "Ga", "N", "N", "N", "N", "N", "N", "N", "Al", "Al", "Al", "Al", "Al", "Al", "Al", "N", "N", "N", "N", "N", "N", "N", "Ga", "Ga", "Ga", "Ga", "Ga", "Ga", "Ga", "Rh", "Rh", "Rh", "Rh", "Rh", "Rh", "Rh", "Rh", "Rh", "Rh", "Rh", "Rh", "Rh", "Rh", "Rh", "Rh", "Rh", "Rh", "Rh", "Rh", "Rh", "Rh", "Rh", "Rh", "Rh", "Rh", "Rh", "Rh", "Rh", "Rh", "Rh", "Rh", "Rh", "Rh", "Rh", "Rh", "Rh", "Rh", "Rh", "Rh"], "cartesian_positions_angstrom": [[-10.034, -0.921, -13.611], [-7.264, 1.794, -13.61], [-7.217, -0.921, -13.602], [-10.081, 1.791, -13.601], [-1.777, 4.521, -13.536], [-4.512, -0.926, -13.535], [-1.756, 1.802, -13.471], [-4.534, 1.796, -13.468], [-8.65, 3.158, -11.888], [-8.652, 0.434, -11.858], [-0.342, 0.44, -11.67], [-5.956, 3.154, -11.661], [-5.953, 0.433, -11.652], [-0.335, 3.16, -11.646], [-3.146, 3.202, -11.598], [-3.145, 0.396, -11.594], [-4.734, -0.928, -9.936], [-1.554, 4.528, -9.935], [-6.96, 1.776, -9.797], [-10.344, -0.942, -9.798], [-9.539, 1.844, -9.849], [-7.762, -0.971, -9.848], [-3.144, 1.8, -9.722], [-4.703, -0.916, -7.964], [-1.587, 4.536, -7.964], [-6.321, 1.814, -7.907], [-10.978, -0.904, -7.907], [-3.145, 1.811, -7.861], [-7.852, -0.908, -7.783], [-9.448, 1.817, -7.782], [-0.004, 0.007, -7.334], [-6.286, 0.002, -7.334], [-7.882, 2.732, -7.281], [-9.416, 0.011, -7.283], [-4.761, 2.726, -7.33], [-1.53, 2.729, -7.33], [-3.145, -0.03, -7.318], [-9.441, -0.001, -5.398], [-6.271, 0.002, -5.436], [-7.861, 2.722, -5.397], [-3.147, -0.006, -5.444], [-4.722, 2.727, -5.449], [-0.022, 0.004, -5.436], [-1.572, 2.728, -5.448], [-11.01, -0.91, -4.752], [-7.856, -0.903, -4.755], [-9.446, 1.822, -4.755], [-4.718, -0.91, -4.751], [-6.291, 1.813, -4.751], [-1.574, 4.539, -4.752], [-3.146, 1.818, -4.767], [-11.009, -0.908, -2.798], [-7.864, -0.908, -2.798], [-9.436, 1.816, -2.798], [-4.718, -0.908, -2.798], [-6.291, 1.816, -2.798], [-1.573, 4.54, -2.798], [-3.145, 1.816, -2.798], [-9.436, 0.0, -2.226], [-6.291, 0.0, -2.226], [-7.864, 2.724, -2.226], [-3.145, 0.0, -2.226], [-4.718, 2.724, -2.226], [0.0, 0.0, -2.226], [-1.573, 2.724, -2.226], [-9.436, 0.0, -0.334], [-6.291, 0.0, -0.334], [-7.864, 2.724, -0.334], [-3.145, 0.0, -0.334], [-4.718, 2.724, -0.334], [0.0, 0.0, -0.334], [-1.573, 2.724, -0.334], [-11.009, -0.908, 0.334], [-7.864, -0.908, 0.334], [-9.436, 1.816, 0.334], [-4.718, -0.908, 0.334], [-6.291, 1.816, 0.334], [-1.573, 4.54, 0.334], [-3.145, 1.816, 0.334], [-11.009, -0.908, 2.3], [-7.864, -0.908, 2.3], [-9.436, 1.816, 2.3], [-4.718, -0.908, 2.3], [-6.291, 1.816, 2.3], [-1.573, 4.54, 2.3], [-3.145, 1.816, 2.3], [-9.436, 0.0, 2.872], [-6.291, 0.0, 2.872], [-7.864, 2.724, 2.872], [-3.145, 0.0, 2.872], [-4.718, 2.724, 2.872], [0.0, 0.0, 2.872], [-1.573, 2.724, 2.872], [-9.437, 0.0, 4.768], [-6.292, 0.001, 4.769], [-7.864, 2.724, 4.766], [-3.147, 0.0, 4.768], [-4.719, 2.724, 4.766], [-0.001, 0.0, 4.767], [-1.574, 2.724, 4.767], [-11.01, -0.908, 5.43], [-7.864, -0.909, 5.432], [-9.436, 1.818, 5.43], [-4.719, -0.909, 5.432], [-6.291, 1.818, 5.431], [-1.573, 4.54, 5.43], [-3.147, 1.817, 5.43], [-3.147, 1.818, 7.394], [-1.571, 4.54, 7.393], [-9.434, 1.818, 7.394], [-0.002, 1.814, 7.394], [-6.292, 1.818, 7.395], [-4.717, -0.912, 7.397], [-7.864, -0.911, 7.397], [-3.144, 0.002, 7.961], [-9.438, 0.002, 7.96], [-6.29, 0.002, 7.96], [-1.575, 2.724, 7.964], [-11.007, 2.723, 7.966], [-4.72, 2.72, 7.974], [-7.863, 2.721, 7.974], [-6.293, -0.0, 9.851], [-9.436, 0.0, 9.852], [-3.15, -0.0, 9.854], [-1.571, 2.719, 9.863], [-0.006, 5.441, 9.866], [-4.718, 2.711, 9.88], [-7.866, 2.71, 9.881], [-7.868, -0.897, 10.544], [-4.716, -0.897, 10.548], [-0.004, 1.822, 10.566], [-1.573, 4.544, 10.575], [-3.147, 1.81, 10.603], [-9.438, 1.808, 10.608], [-6.292, 1.801, 10.624], [-10.439, -2.125, 12.806], [-4.952, 3.329, 12.817], [-7.69, 3.329, 12.814], [-2.21, 3.323, 12.813], [-2.188, 0.598, 12.808], [-10.462, 0.6, 12.805], [-4.944, 0.606, 12.803], [-7.701, 0.607, 12.799], [-6.323, -0.787, 14.581], [-9.096, -0.79, 14.584], [-3.554, -0.79, 14.598], [-0.844, 1.932, 14.609], [-0.797, 4.657, 14.611], [-3.59, 1.933, 14.628], [-9.062, 1.934, 14.618], [-6.325, 1.934, 14.627], [-10.45, -2.151, 16.477], [-2.198, 0.567, 16.488], [-4.955, 0.566, 16.483], [-7.703, 0.564, 16.471], [-10.448, 0.568, 16.479], [-2.196, 3.297, 16.485], [-4.956, 3.304, 16.476], [-7.703, 3.307, 16.464], [-0.812, 1.942, 18.359], [-3.589, 1.943, 18.359], [-6.346, 1.943, 18.348], [-9.062, 1.942, 18.347], [-0.806, 4.665, 18.356], [-3.583, -0.784, 18.357], [-6.346, -0.783, 18.352], [-9.061, -0.784, 18.353], [-2.199, 3.302, 20.212], [-4.986, 3.315, 20.221], [-7.704, 3.305, 20.263], [-10.42, -2.134, 20.22], [-2.198, 0.578, 20.209], [-4.988, 0.567, 20.218], [-7.704, 0.576, 20.262], [-10.421, 0.566, 20.222]]}, "structure_relaxed_in_r2scan": {"lattice_angstrom": [[0.0, 5.448, 0.0], [-11.009, -2.724, 0.0], [-4.557, -2.595, 35.637]], "species": ["Rh", "Rh", "Rh", "Rh", "Rh", "Rh", "Rh", "Rh", "Rh", "Rh", "Rh", "Rh", "Rh", "Rh", "Rh", "Rh", "Ga", "Ga", "Ga", "Ga", "Rh", "Rh", "Ga", "N", "N", "N", "N", "N", "N", "N", "Al", "Al", "Al", "Al", "Al", "Al", "Al", "N", "N", "N", "N", "N", "N", "N", "Ga", "Ga", "Ga", "Ga", "Ga", "Ga", "Ga", "N", "N", "N", "N", "N", "N", "N", "Al", "Al", "Al", "Al", "Al", "Al", "Al", "N", "N", "N", "N", "N", "N", "N", "Ga", "Ga", "Ga", "Ga", "Ga", "Ga", "Ga", "N", "N", "N", "N", "N", "N", "N", "Al", "Al", "Al", "Al", "Al", "Al", "Al", "N", "N", "N", "N", "N", "N", "N", "Ga", "Ga", "Ga", "Ga", "Ga", "Ga", "Ga", "N", "N", "N", "N", "N", "N", "N", "Al", "Al", "Al", "Al", "Al", "Al", "Al", "N", "N", "N", "N", "N", "N", "N", "Ga", "Ga", "Ga", "Ga", "Ga", "Ga", "Ga", "Rh", "Rh", "Rh", "Rh", "Rh", "Rh", "Rh", "Rh", "Rh", "Rh", "Rh", "Rh", "Rh", "Rh", "Rh", "Rh", "Rh", "Rh", "Rh", "Rh", "Rh", "Rh", "Rh", "Rh", "Rh", "Rh", "Rh", "Rh", "Rh", "Rh", "Rh", "Rh", "Rh", "Rh", "Rh", "Rh", "Rh", "Rh", "Rh", "Rh"], "cartesian_positions_angstrom": [[-10.044, -0.933, -13.597], [-7.256, 1.8, -13.597], [-7.234, -0.933, -13.602], [-10.067, 1.802, -13.603], [-1.772, 4.522, -13.515], [-4.521, -0.928, -13.515], [-1.769, 1.795, -13.482], [-4.521, 1.799, -13.484], [-8.65, 3.161, -11.842], [-8.652, 0.436, -11.869], [-0.347, 0.434, -11.652], [-5.945, 3.161, -11.65], [-5.94, 0.442, -11.67], [-0.35, 3.153, -11.665], [-3.146, 3.203, -11.605], [-3.146, 0.391, -11.596], [-4.739, -0.915, -9.947], [-1.553, 4.523, -9.947], [-6.954, 1.785, -9.798], [-10.341, -0.948, -9.797], [-9.523, 1.772, -9.847], [-7.776, -0.883, -9.846], [-3.144, 1.802, -9.731], [-4.707, -0.908, -7.964], [-1.584, 4.537, -7.964], [-6.323, 1.82, -7.895], [-10.977, -0.91, -7.895], [-3.145, 1.813, -7.859], [-7.849, -0.908, -7.761], [-9.45, 1.814, -7.763], [-0.004, 0.003, -7.336], [-6.287, 0.006, -7.334], [-7.885, 2.732, -7.276], [-9.416, 0.006, -7.274], [-4.762, 2.733, -7.341], [-1.529, 2.731, -7.34], [-3.145, -0.03, -7.33], [-9.44, -0.004, -5.383], [-6.269, 0.003, -5.427], [-7.861, 2.721, -5.384], [-3.146, -0.006, -5.442], [-4.72, 2.729, -5.447], [-0.022, 0.002, -5.428], [-1.571, 2.728, -5.446], [-11.012, -0.912, -4.757], [-7.853, -0.904, -4.759], [-9.447, 1.82, -4.759], [-4.716, -0.91, -4.758], [-6.288, 1.814, -4.757], [-1.575, 4.538, -4.758], [-3.146, 1.817, -4.777], [-11.009, -0.908, -2.798], [-7.864, -0.908, -2.798], [-9.436, 1.816, -2.798], [-4.718, -0.908, -2.798], [-6.291, 1.816, -2.798], [-1.573, 4.54, -2.798], [-3.145, 1.816, -2.798], [-9.436, 0.0, -2.226], [-6.291, 0.0, -2.226], [-7.864, 2.724, -2.226], [-3.145, 0.0, -2.226], [-4.718, 2.724, -2.226], [0.0, 0.0, -2.226], [-1.573, 2.724, -2.226], [-9.436, 0.0, -0.334], [-6.291, 0.0, -0.334], [-7.864, 2.724, -0.334], [-3.145, 0.0, -0.334], [-4.718, 2.724, -0.334], [0.0, 0.0, -0.334], [-1.573, 2.724, -0.334], [-11.009, -0.908, 0.334], [-7.864, -0.908, 0.334], [-9.436, 1.816, 0.334], [-4.718, -0.908, 0.334], [-6.291, 1.816, 0.334], [-1.573, 4.54, 0.334], [-3.145, 1.816, 0.334], [-11.009, -0.908, 2.3], [-7.864, -0.908, 2.3], [-9.436, 1.816, 2.3], [-4.718, -0.908, 2.3], [-6.291, 1.816, 2.3], [-1.573, 4.54, 2.3], [-3.145, 1.816, 2.3], [-9.436, 0.0, 2.872], [-6.291, 0.0, 2.872], [-7.864, 2.724, 2.872], [-3.145, 0.0, 2.872], [-4.718, 2.724, 2.872], [0.0, 0.0, 2.872], [-1.573, 2.724, 2.872], [-9.437, 0.004, 4.764], [-6.291, 0.004, 4.765], [-7.863, 2.726, 4.76], [-3.145, 0.004, 4.763], [-4.718, 2.727, 4.76], [0.0, 0.003, 4.761], [-1.574, 2.727, 4.762], [-11.011, -0.905, 5.431], [-7.864, -0.907, 5.431], [-9.435, 1.822, 5.432], [-4.717, -0.907, 5.432], [-6.291, 1.823, 5.432], [-1.571, 4.543, 5.431], [-3.147, 1.821, 5.432], [-3.149, 1.827, 7.388], [-1.57, 4.548, 7.388], [-9.433, 1.828, 7.388], [-0.003, 1.823, 7.388], [-6.291, 1.829, 7.389], [-4.716, -0.904, 7.388], [-7.864, -0.904, 7.388], [-3.143, 0.012, 7.963], [-9.438, 0.012, 7.96], [-6.29, 0.013, 7.956], [-1.576, 2.733, 7.972], [-11.006, 2.732, 7.975], [-4.72, 2.729, 7.985], [-7.862, 2.73, 7.986], [-6.291, 0.015, 9.833], [-9.432, 0.013, 9.841], [-3.15, 0.012, 9.845], [-1.568, 2.73, 9.863], [-0.006, 5.452, 9.869], [-4.716, 2.722, 9.889], [-7.865, 2.721, 9.891], [-7.86, -0.873, 10.547], [-4.722, -0.875, 10.552], [0.007, 1.837, 10.575], [-1.582, 4.557, 10.588], [-3.137, 1.817, 10.622], [-9.443, 1.814, 10.625], [-6.289, 1.805, 10.642], [-10.455, -2.154, 12.802], [-4.945, 3.293, 12.787], [-7.704, 3.288, 12.779], [-2.201, 3.296, 12.812], [-2.194, 0.573, 12.812], [-10.462, 0.572, 12.802], [-4.944, 0.575, 12.799], [-7.7, 0.576, 12.791], [-6.328, -0.805, 14.576], [-9.074, -0.804, 14.582], [-3.576, -0.802, 14.605], [-0.819, 1.924, 14.612], [-0.819, 4.648, 14.613], [-3.574, 1.929, 14.617], [-9.079, 1.929, 14.603], [-6.324, 1.934, 14.603], [-10.443, -2.165, 16.484], [-2.2, 0.557, 16.49], [-4.964, 0.559, 16.475], [-7.702, 0.559, 16.457], [-10.439, 0.557, 16.48], [-2.197, 3.282, 16.495], [-4.961, 3.286, 16.483], [-7.7, 3.283, 16.464], [-0.8, 1.922, 18.356], [-3.592, 1.923, 18.356], [-6.345, 1.925, 18.345], [-9.057, 1.925, 18.346], [-0.804, 4.648, 18.355], [-3.595, -0.796, 18.354], [-6.347, -0.798, 18.355], [-9.056, -0.8, 18.356], [-2.198, 3.289, 20.202], [-4.983, 3.294, 20.221], [-7.701, 3.289, 20.25], [-10.42, -2.156, 20.224], [-2.197, 0.564, 20.204], [-4.984, 0.561, 20.225], [-7.702, 0.568, 20.25], [-10.422, 0.562, 20.222]]}}, {"contact_face": "(100)", "contact_strains_percent": [1.4, -2.4], "area_angstrom2": 42.8, "formula": "Al20Ga24N40Rh43", "electron_barrier_eV": 2.5, "hole_barrier_eV": 1.68, "interface_energy_J_per_m2": 1.26, "rough_electron_barrier_at_the_opposite_face_eV": 1.73, "k_mesh": [6, 4, 1], "largest_force_eV_per_angstrom": 0.075, "relaxation_settled": true, "thickest_mixed_layer_angstrom": 0.1, "contact_atoms": 43, "contact_atoms_over_3.6_angstrom_from_the_semiconductors": 30, "structure_from_the_learned_potential": {"lattice_angstrom": [[0.0, 5.448, 0.0], [-7.864, -2.724, 0.0], [-2.121, -2.568, 35.899]], "species": ["Rh", "Rh", "Rh", "Rh", "Rh", "Rh", "Rh", "Rh", "Rh", "Rh", "Rh", "Rh", "Ga", "Ga", "Ga", "Ga", "Rh", "N", "N", "N", "N", "N", "Al", "Al", "Al", "Al", "Al", "N", "N", "N", "N", "N", "Ga", "Ga", "Ga", "Ga", "Ga", "N", "N", "N", "N", "N", "Al", "Al", "Al", "Al", "Al", "N", "N", "N", "N", "N", "Ga", "Ga", "Ga", "Ga", "Ga", "N", "N", "N", "N", "N", "Al", "Al", "Al", "Al", "Al", "N", "N", "N", "N", "N", "Ga", "Ga", "Ga", "Ga", "Ga", "N", "N", "N", "N", "N", "Al", "Al", "Al", "Al", "Al", "N", "N", "N", "N", "N", "Ga", "Ga", "Ga", "Ga", "Ga", "Rh", "Rh", "Rh", "Rh", "Rh", "Rh", "Rh", "Rh", "Rh", "Rh", "Rh", "Rh", "Rh", "Rh", "Rh", "Rh", "Rh", "Rh", "Rh", "Rh", "Rh", "Rh", "Rh", "Rh", "Rh", "Rh", "Rh", "Rh", "Rh", "Rh"], "cartesian_positions_angstrom": [[-2.63, 1.791, -13.619], [-2.654, 4.518, -13.593], [0.0, 1.79, -13.591], [-5.276, 1.793, -13.553], [-5.282, -0.932, -13.556], [-0.01, 4.518, -13.522], [-3.946, 3.161, -11.72], [-1.337, 3.143, -11.713], [-3.948, 0.416, -11.72], [-1.339, 0.444, -11.698], [-6.583, 0.407, -11.566], [-6.581, -2.273, -11.561], [-5.004, -0.941, -9.888], [-0.155, 1.808, -9.888], [-5.65, 1.778, -9.796], [-1.999, 4.5, -9.79], [-2.865, 1.795, -9.805], [-4.753, -0.911, -7.933], [-7.856, -0.91, -7.933], [-6.24, 1.813, -7.91], [-1.596, 4.537, -7.893], [-3.146, 1.822, -7.771], [-7.851, 2.714, -7.365], [-1.569, 2.715, -7.307], [-3.17, 0.011, -7.307], [-6.3, 0.005, -7.314], [-4.701, 2.738, -7.275], [-6.296, 0.002, -5.438], [-3.156, -0.009, -5.424], [-4.725, 2.736, -5.405], [0.001, -0.003, -5.469], [-1.559, 2.726, -5.422], [-7.862, -0.916, -4.755], [-4.724, -0.901, -4.739], [-6.298, 1.818, -4.755], [-1.57, 4.542, -4.758], [-3.142, 1.818, -4.758], [-7.864, -0.908, -2.798], [-4.718, -0.908, -2.798], [-6.291, 1.816, -2.798], [-1.573, 4.54, -2.798], [-3.145, 1.816, -2.798], [-6.291, 0.0, -2.226], [-3.145, 0.0, -2.226], [-4.718, 2.724, -2.226], [0.0, 0.0, -2.226], [-1.573, 2.724, -2.226], [-6.291, 0.0, -0.334], [-3.145, 0.0, -0.334], [-4.718, 2.724, -0.334], [0.0, 0.0, -0.334], [-1.573, 2.724, -0.334], [-7.864, -0.908, 0.334], [-4.718, -0.908, 0.334], [-6.291, 1.816, 0.334], [-1.573, 4.54, 0.334], [-3.145, 1.816, 0.334], [-7.864, -0.908, 2.3], [-4.718, -0.908, 2.3], [-6.291, 1.816, 2.3], [-1.573, 4.54, 2.3], [-3.145, 1.816, 2.3], [-6.291, 0.0, 2.872], [-3.145, 0.0, 2.872], [-4.718, 2.724, 2.872], [0.0, 0.0, 2.872], [-1.573, 2.724, 2.872], [-6.292, 0.0, 4.766], [-3.147, 0.0, 4.766], [-4.719, 2.724, 4.769], [-0.001, 0.0, 4.768], [-1.574, 2.724, 4.768], [-7.863, -0.907, 5.43], [-4.719, -0.906, 5.43], [-6.292, 1.815, 5.431], [-1.574, 4.541, 5.43], [-3.146, 1.815, 5.431], [-4.718, -0.907, 7.393], [-1.575, 4.54, 7.394], [-7.86, -0.907, 7.393], [-3.144, 1.814, 7.396], [-6.292, 1.813, 7.396], [-4.718, 2.727, 7.96], [-0.003, 0.002, 7.961], [-1.569, 2.724, 7.962], [-3.148, -0.002, 7.97], [-6.288, -0.003, 7.972], [-4.719, 2.725, 9.851], [-0.003, 5.446, 9.856], [-1.572, 2.721, 9.858], [-3.15, -0.01, 9.874], [-6.289, -0.011, 9.878], [-6.296, 1.828, 10.55], [-3.142, 1.827, 10.553], [-1.578, 4.54, 10.585], [-7.86, -0.91, 10.594], [-4.719, -0.92, 10.622], [-3.455, 0.618, 12.827], [-6.065, 0.618, 12.828], [-0.819, 3.331, 12.82], [-0.836, 0.607, 12.82], [-3.448, 3.34, 12.82], [-6.073, 3.34, 12.82], [-4.76, 1.944, 14.654], [-7.392, 1.941, 14.663], [-2.13, 1.942, 14.667], [-2.152, 4.666, 14.688], [-7.372, -0.782, 14.693], [-4.763, -0.779, 14.706], [-3.453, 0.587, 16.591], [-6.072, 0.587, 16.592], [-0.83, 3.301, 16.586], [-3.452, 3.295, 16.595], [-6.072, 3.295, 16.596], [-0.83, 0.576, 16.586], [-4.764, 1.948, 18.514], [-7.386, 1.949, 18.499], [-2.14, 4.673, 18.496], [-4.762, -0.774, 18.513], [-7.385, -0.774, 18.504], [-2.143, 1.948, 18.502], [-6.085, 3.308, 20.421], [-0.833, 0.595, 20.414], [-3.446, 0.596, 20.418], [-6.084, 0.59, 20.421], [-0.833, 3.303, 20.414], [-3.446, 3.3, 20.417]]}, "structure_relaxed_in_r2scan": {"lattice_angstrom": [[0.0, 5.448, 0.0], [-7.864, -2.724, 0.0], [-2.108, -2.582, 35.87]], "species": ["Rh", "Rh", "Rh", "Rh", "Rh", "Rh", "Rh", "Rh", "Rh", "Rh", "Rh", "Rh", "Ga", "Ga", "Ga", "Ga", "Rh", "N", "N", "N", "N", "N", "Al", "Al", "Al", "Al", "Al", "N", "N", "N", "N", "N", "Ga", "Ga", "Ga", "Ga", "Ga", "N", "N", "N", "N", "N", "Al", "Al", "Al", "Al", "Al", "N", "N", "N", "N", "N", "Ga", "Ga", "Ga", "Ga", "Ga", "N", "N", "N", "N", "N", "Al", "Al", "Al", "Al", "Al", "N", "N", "N", "N", "N", "Ga", "Ga", "Ga", "Ga", "Ga", "N", "N", "N", "N", "N", "Al", "Al", "Al", "Al", "Al", "N", "N", "N", "N", "N", "Ga", "Ga", "Ga", "Ga", "Ga", "Rh", "Rh", "Rh", "Rh", "Rh", "Rh", "Rh", "Rh", "Rh", "Rh", "Rh", "Rh", "Rh", "Rh", "Rh", "Rh", "Rh", "Rh", "Rh", "Rh", "Rh", "Rh", "Rh", "Rh", "Rh", "Rh", "Rh", "Rh", "Rh", "Rh"], "cartesian_positions_angstrom": [[-2.644, 1.786, -13.586], [-2.661, 4.511, -13.553], [-0.015, 1.782, -13.558], [-5.277, 1.785, -13.533], [-5.279, -0.949, -13.532], [-0.015, 4.516, -13.515], [-3.959, 3.151, -11.671], [-1.331, 3.148, -11.694], [-3.962, 0.4, -11.682], [-1.335, 0.435, -11.668], [-6.586, 0.402, -11.575], [-6.592, -2.274, -11.565], [-5.025, -0.943, -9.879], [-0.149, 1.82, -9.887], [-5.644, 1.777, -9.806], [-2.028, 4.487, -9.783], [-2.816, 1.796, -9.813], [-4.755, -0.912, -7.92], [-7.854, -0.906, -7.923], [-6.234, 1.813, -7.914], [-1.601, 4.538, -7.881], [-3.144, 1.822, -7.761], [-7.85, 2.716, -7.379], [-1.569, 2.716, -7.307], [-3.172, 0.011, -7.302], [-6.298, 0.007, -7.314], [-4.7, 2.736, -7.274], [-6.294, 0.003, -5.43], [-3.155, -0.01, -5.415], [-4.722, 2.735, -5.397], [0.003, -0.004, -5.468], [-1.558, 2.724, -5.415], [-7.86, -0.918, -4.76], [-4.724, -0.902, -4.742], [-6.298, 1.819, -4.758], [-1.568, 4.541, -4.763], [-3.14, 1.816, -4.76], [-7.864, -0.908, -2.798], [-4.718, -0.908, -2.798], [-6.291, 1.816, -2.798], [-1.573, 4.54, -2.798], [-3.145, 1.816, -2.798], [-6.291, 0.0, -2.226], [-3.145, 0.0, -2.226], [-4.718, 2.724, -2.226], [0.0, 0.0, -2.226], [-1.573, 2.724, -2.226], [-6.291, 0.0, -0.334], [-3.145, 0.0, -0.334], [-4.718, 2.724, -0.334], [0.0, 0.0, -0.334], [-1.573, 2.724, -0.334], [-7.864, -0.908, 0.334], [-4.718, -0.908, 0.334], [-6.291, 1.816, 0.334], [-1.573, 4.54, 0.334], [-3.145, 1.816, 0.334], [-7.864, -0.908, 2.3], [-4.718, -0.908, 2.3], [-6.291, 1.816, 2.3], [-1.573, 4.54, 2.3], [-3.145, 1.816, 2.3], [-6.291, 0.0, 2.872], [-3.145, 0.0, 2.872], [-4.718, 2.724, 2.872], [0.0, 0.0, 2.872], [-1.573, 2.724, 2.872], [-6.292, 0.005, 4.761], [-3.147, 0.005, 4.761], [-4.719, 2.729, 4.766], [-0.002, 0.005, 4.764], [-1.573, 2.729, 4.764], [-7.863, -0.901, 5.429], [-4.72, -0.899, 5.428], [-6.294, 1.819, 5.429], [-1.576, 4.547, 5.428], [-3.145, 1.82, 5.429], [-4.721, -0.89, 7.387], [-1.58, 4.554, 7.389], [-7.862, -0.893, 7.389], [-3.146, 1.826, 7.39], [-6.296, 1.825, 7.39], [-4.721, 2.742, 7.951], [-0.007, 0.016, 7.961], [-1.572, 2.739, 7.962], [-3.152, 0.011, 7.977], [-6.291, 0.011, 7.979], [-4.722, 2.746, 9.83], [-0.006, 5.466, 9.849], [-1.577, 2.74, 9.852], [-3.153, 0.007, 9.882], [-6.294, 0.008, 9.888], [-6.291, 1.86, 10.552], [-3.155, 1.855, 10.552], [-1.573, 4.556, 10.596], [-7.875, -0.894, 10.603], [-4.723, -0.913, 10.635], [-3.448, 0.58, 12.802], [-6.067, 0.577, 12.797], [-0.823, 3.305, 12.82], [-0.829, 0.58, 12.816], [-3.444, 3.305, 12.81], [-6.069, 3.303, 12.816], [-4.76, 1.919, 14.648], [-7.376, 1.921, 14.662], [-2.138, 1.923, 14.657], [-2.138, 4.653, 14.676], [-7.379, -0.794, 14.678], [-4.761, -0.794, 14.686], [-3.448, 0.564, 16.591], [-6.07, 0.565, 16.586], [-0.829, 3.284, 16.585], [-3.448, 3.277, 16.581], [-6.068, 3.278, 16.588], [-0.826, 0.563, 16.586], [-4.76, 1.925, 18.513], [-7.38, 1.927, 18.501], [-2.134, 4.648, 18.493], [-4.758, -0.796, 18.504], [-7.382, -0.795, 18.498], [-2.142, 1.925, 18.504], [-6.076, 3.293, 20.416], [-0.828, 0.569, 20.414], [-3.442, 0.571, 20.421], [-6.078, 0.565, 20.418], [-0.826, 3.284, 20.414], [-3.44, 3.284, 20.423]]}}, {"contact_face": "(111)", "contact_strains_percent": [3.2, 3.2], "area_angstrom2": 60.0, "formula": "Al28Ga35N56Rh63", "electron_barrier_eV": 2.45, "hole_barrier_eV": 1.73, "interface_energy_J_per_m2": 0.98, "rough_electron_barrier_at_the_opposite_face_eV": 1.51, "k_mesh": [4, 4, 1], "largest_force_eV_per_angstrom": 0.089, "relaxation_settled": true, "thickest_mixed_layer_angstrom": 2.2, "contact_atoms": 63, "contact_atoms_over_3.6_angstrom_from_the_semiconductors": 42, "structure_from_the_learned_potential": {"lattice_angstrom": [[-1.573, 8.172, 0.0], [-6.291, -5.448, 0.0], [-0.638, -3.748, 37.61]], "species": ["Rh", "Rh", "Rh", "Rh", "Rh", "Rh", "Rh", "Rh", "Rh", "Ga", "Rh", "Rh", "Rh", "Rh", "Rh", "Rh", "Rh", "Rh", "Ga", "Ga", "Rh", "Ga", "Ga", "Ga", "Ga", "N", "N", "N", "N", "N", "N", "N", "Al", "Al", "Al", "Al", "Al", "Al", "Al", "N", "N", "N", "N", "N", "N", "N", "Ga", "Ga", "Ga", "Ga", "Ga", "Ga", "Ga", "N", "N", "N", "N", "N", "N", "N", "Al", "Al", "Al", "Al", "Al", "Al", "Al", "N", "N", "N", "N", "N", "N", "N", "Ga", "Ga", "Ga", "Ga", "Ga", "Ga", "Ga", "N", "N", "N", "N", "N", "N", "N", "Al", "Al", "Al", "Al", "Al", "Al", "Al", "N", "N", "N", "N", "N", "N", "N", "Ga", "Ga", "Ga", "Ga", "Ga", "Ga", "Ga", "N", "N", "N", "N", "N", "N", "N", "Al", "Al", "Al", "Al", "Al", "Al", "Al", "N", "N", "N", "N", "N", "N", "N", "Ga", "Ga", "Ga", "Ga", "Ga", "Ga", "Ga", "Rh", "Rh", "Rh", "Rh", "Rh", "Rh", "Rh", "Rh", "Rh", "Rh", "Rh", "Rh", "Rh", "Rh", "Rh", "Rh", "Rh", "Rh", "Rh", "Rh", "Rh", "Rh", "Rh", "Rh", "Rh", "Rh", "Rh", "Rh", "Rh", "Rh", "Rh", "Rh", "Rh", "Rh", "Rh", "Rh", "Rh", "Rh", "Rh", "Rh", "Rh", "Rh", "Rh", "Rh", "Rh"], "cartesian_positions_angstrom": [[-3.548, -2.361, -14.025], [-6.215, -1.348, -14.016], [-4.079, 0.439, -14.002], [-6.715, 1.424, -13.969], [-5.75, -4.099, -13.949], [-1.453, -0.508, -13.938], [-2.045, 2.245, -13.938], [-2.508, 4.946, -13.936], [-4.601, 3.177, -13.935], [-4.536, -1.204, -12.064], [-7.154, -0.072, -11.862], [-5.091, 1.649, -11.839], [-6.79, -2.762, -11.822], [-2.545, 0.665, -11.788], [-5.787, 4.357, -11.781], [-3.599, 6.09, -11.774], [-7.816, 2.581, -11.581], [-3.052, 3.454, -11.534], [-5.928, -3.782, -9.855], [-1.674, -0.705, -9.844], [-5.064, -0.446, -9.897], [-4.433, 4.655, -9.842], [-1.298, 4.197, -9.82], [-6.464, 1.562, -9.81], [-3.476, 1.666, -9.806], [-6.258, -3.65, -7.935], [-4.686, 4.556, -7.927], [-1.577, -0.887, -7.914], [-1.577, 4.5, -7.904], [-3.168, 1.82, -7.887], [-6.323, 1.831, -7.871], [-4.716, -0.911, -7.841], [-6.278, -0.022, -7.319], [-4.7, -2.696, -7.331], [-3.18, -0.009, -7.304], [-1.572, 2.694, -7.318], [-3.12, 5.453, -7.317], [-4.734, 2.737, -7.304], [-0.009, 0.006, -7.288], [-4.714, -2.731, -5.443], [-6.301, 0.002, -5.43], [-3.143, 0.002, -5.424], [-4.723, 2.732, -5.433], [-0.008, 0.004, -5.422], [-1.568, 2.714, -5.442], [-3.141, 5.453, -5.443], [-6.285, -3.629, -4.748], [-1.572, 4.536, -4.754], [-4.723, -0.908, -4.76], [-6.295, 1.814, -4.751], [-1.577, -0.906, -4.745], [-3.147, 1.816, -4.752], [-4.717, 4.546, -4.751], [-6.291, -3.632, -2.798], [-1.573, 4.54, -2.798], [-4.718, -0.908, -2.798], [-6.291, 1.816, -2.798], [-1.573, -0.908, -2.798], [-3.145, 1.816, -2.798], [-4.718, 4.54, -2.798], [-4.718, -2.724, -2.226], [-6.291, 0.0, -2.226], [-3.145, 0.0, -2.226], [-4.718, 2.724, -2.226], [0.0, 0.0, -2.226], [-1.573, 2.724, -2.226], [-3.145, 5.448, -2.226], [-4.718, -2.724, -0.334], [-6.291, 0.0, -0.334], [-3.145, 0.0, -0.334], [-4.718, 2.724, -0.334], [0.0, 0.0, -0.334], [-1.573, 2.724, -0.334], [-3.145, 5.448, -0.334], [-6.291, -3.632, 0.334], [-1.573, 4.54, 0.334], [-4.718, -0.908, 0.334], [-6.291, 1.816, 0.334], [-1.573, -0.908, 0.334], [-3.145, 1.816, 0.334], [-4.718, 4.54, 0.334], [-6.291, -3.632, 2.3], [-1.573, 4.54, 2.3], [-4.718, -0.908, 2.3], [-6.291, 1.816, 2.3], [-1.573, -0.908, 2.3], [-3.145, 1.816, 2.3], [-4.718, 4.54, 2.3], [-4.718, -2.724, 2.872], [-6.291, 0.0, 2.872], [-3.145, 0.0, 2.872], [-4.718, 2.724, 2.872], [0.0, 0.0, 2.872], [-1.573, 2.724, 2.872], [-3.145, 5.448, 2.872], [-4.719, -2.722, 4.766], [-6.291, 0.001, 4.767], [-3.146, 0.001, 4.767], [-4.719, 2.725, 4.767], [-0.0, 0.001, 4.766], [-1.574, 2.724, 4.766], [-3.147, 5.449, 4.769], [-6.292, -3.631, 5.428], [-1.572, 4.54, 5.429], [-4.719, -0.907, 5.43], [-6.292, 1.818, 5.43], [-1.573, -0.905, 5.429], [-3.146, 1.817, 5.43], [-4.72, 4.54, 5.429], [-6.29, -3.631, 7.389], [-4.721, -0.909, 7.396], [-3.143, 1.815, 7.396], [-6.29, 1.82, 7.396], [-1.568, 4.54, 7.395], [-1.574, -0.902, 7.396], [-4.72, 4.537, 7.396], [-3.144, 5.449, 7.949], [-3.152, 0.0, 7.964], [-6.288, 0.007, 7.963], [-4.714, 2.72, 7.964], [-4.723, -2.725, 7.966], [-1.568, 2.721, 7.966], [-6.289, -5.441, 7.966], [-3.145, 5.449, 9.841], [-4.725, -2.729, 9.866], [-0.004, 0.011, 9.866], [-1.566, 2.724, 9.866], [-6.285, 0.013, 9.866], [-3.16, 0.001, 9.868], [-4.712, 2.714, 9.87], [-1.591, -0.904, 10.531], [-4.711, 4.527, 10.533], [-1.561, 4.556, 10.534], [-6.298, 1.84, 10.584], [-4.736, -0.923, 10.584], [-3.125, 1.812, 10.586], [-6.293, -3.629, 10.619], [-4.214, 2.449, 12.879], [-3.69, -0.297, 12.885], [-6.332, 0.623, 12.883], [-6.819, 3.345, 12.878], [-1.607, 1.509, 12.876], [-5.804, -2.084, 12.875], [-4.729, 5.178, 12.94], [-2.143, 4.261, 12.941], [-2.643, 6.96, 12.944], [-4.743, 0.927, 14.998], [-2.671, 2.708, 15.022], [-7.323, 1.829, 15.027], [-4.239, -1.761, 15.025], [-5.288, 3.68, 15.029], [-2.086, 0.021, 15.03], [-6.86, -0.925, 15.028], [-6.315, -3.616, 15.028], [-3.172, 5.464, 15.056], [-5.284, -0.57, 17.156], [-1.093, 3.028, 17.166], [-4.751, -3.287, 17.166], [-3.174, 1.206, 17.159], [-0.525, 0.313, 17.168], [-5.771, 2.148, 17.163], [-2.652, -1.489, 17.154], [-1.591, 5.767, 17.162], [-3.699, 3.945, 17.162], [-5.797, -2.091, 19.326], [-1.598, 1.535, 19.331], [-6.842, 3.348, 19.35], [-3.688, -0.29, 19.336], [-2.646, 6.972, 19.328], [-6.315, 0.625, 19.323], [-4.747, 5.158, 19.328], [-2.122, 4.256, 19.349], [-4.212, 2.443, 19.325], [-6.309, -3.592, 21.489], [-2.138, 0.004, 21.481], [-7.372, 1.832, 21.495], [-4.219, -1.778, 21.481], [-3.192, 5.457, 21.5], [-6.838, -0.857, 21.504], [-5.256, 3.634, 21.498], [-2.632, 2.736, 21.507], [-4.711, 0.909, 21.463]]}, "structure_relaxed_in_r2scan": {"lattice_angstrom": [[-1.573, 8.172, 0.0], [-6.291, -5.448, 0.0], [-0.655, -3.81, 37.622]], "species": ["Rh", "Rh", "Rh", "Rh", "Rh", "Rh", "Rh", "Rh", "Rh", "Ga", "Rh", "Rh", "Rh", "Rh", "Rh", "Rh", "Rh", "Rh", "Ga", "Ga", "Rh", "Ga", "Ga", "Ga", "Ga", "N", "N", "N", "N", "N", "N", "N", "Al", "Al", "Al", "Al", "Al", "Al", "Al", "N", "N", "N", "N", "N", "N", "N", "Ga", "Ga", "Ga", "Ga", "Ga", "Ga", "Ga", "N", "N", "N", "N", "N", "N", "N", "Al", "Al", "Al", "Al", "Al", "Al", "Al", "N", "N", "N", "N", "N", "N", "N", "Ga", "Ga", "Ga", "Ga", "Ga", "Ga", "Ga", "N", "N", "N", "N", "N", "N", "N", "Al", "Al", "Al", "Al", "Al", "Al", "Al", "N", "N", "N", "N", "N", "N", "N", "Ga", "Ga", "Ga", "Ga", "Ga", "Ga", "Ga", "N", "N", "N", "N", "N", "N", "N", "Al", "Al", "Al", "Al", "Al", "Al", "Al", "N", "N", "N", "N", "N", "N", "N", "Ga", "Ga", "Ga", "Ga", "Ga", "Ga", "Ga", "Rh", "Rh", "Rh", "Rh", "Rh", "Rh", "Rh", "Rh", "Rh", "Rh", "Rh", "Rh", "Rh", "Rh", "Rh", "Rh", "Rh", "Rh", "Rh", "Rh", "Rh", "Rh", "Rh", "Rh", "Rh", "Rh", "Rh", "Rh", "Rh", "Rh", "Rh", "Rh", "Rh", "Rh", "Rh", "Rh", "Rh", "Rh", "Rh", "Rh", "Rh", "Rh", "Rh", "Rh", "Rh"], "cartesian_positions_angstrom": [[-3.545, -2.326, -14.019], [-6.232, -1.318, -14.007], [-4.087, 0.467, -13.997], [-6.722, 1.45, -13.938], [-5.758, -4.065, -13.926], [-1.46, -0.488, -13.928], [-2.04, 2.264, -13.941], [-2.52, 4.972, -13.929], [-4.589, 3.195, -13.93], [-4.553, -1.167, -12.085], [-7.204, -0.064, -11.843], [-5.101, 1.676, -11.823], [-6.813, -2.758, -11.806], [-2.518, 0.715, -11.783], [-5.782, 4.387, -11.791], [-3.604, 6.119, -11.765], [-7.805, 2.588, -11.579], [-3.074, 3.469, -11.539], [-5.911, -3.758, -9.854], [-1.687, -0.685, -9.838], [-5.033, -0.482, -9.895], [-4.452, 4.688, -9.844], [-1.276, 4.187, -9.811], [-6.452, 1.525, -9.804], [-3.488, 1.649, -9.8], [-6.254, -3.655, -7.926], [-4.686, 4.552, -7.921], [-1.577, -0.885, -7.903], [-1.575, 4.493, -7.897], [-3.171, 1.814, -7.88], [-6.325, 1.82, -7.865], [-4.715, -0.917, -7.804], [-6.276, -0.029, -7.317], [-4.7, -2.703, -7.324], [-3.179, -0.012, -7.3], [-1.572, 2.688, -7.322], [-3.12, 5.451, -7.325], [-4.735, 2.731, -7.311], [-0.006, 0.002, -7.294], [-4.712, -2.736, -5.429], [-6.301, -0.0, -5.42], [-3.141, 0.0, -5.412], [-4.722, 2.727, -5.428], [-0.006, 0.0, -5.416], [-1.567, 2.71, -5.436], [-3.139, 5.45, -5.438], [-6.284, -3.634, -4.751], [-1.572, 4.533, -4.759], [-4.722, -0.912, -4.764], [-6.295, 1.812, -4.755], [-1.575, -0.909, -4.749], [-3.146, 1.814, -4.756], [-4.714, 4.542, -4.755], [-6.291, -3.632, -2.798], [-1.573, 4.54, -2.798], [-4.718, -0.908, -2.798], [-6.291, 1.816, -2.798], [-1.573, -0.908, -2.798], [-3.145, 1.816, -2.798], [-4.718, 4.54, -2.798], [-4.718, -2.724, -2.226], [-6.291, 0.0, -2.226], [-3.145, 0.0, -2.226], [-4.718, 2.724, -2.226], [0.0, 0.0, -2.226], [-1.573, 2.724, -2.226], [-3.145, 5.448, -2.226], [-4.718, -2.724, -0.334], [-6.291, 0.0, -0.334], [-3.145, 0.0, -0.334], [-4.718, 2.724, -0.334], [0.0, 0.0, -0.334], [-1.573, 2.724, -0.334], [-3.145, 5.448, -0.334], [-6.291, -3.632, 0.334], [-1.573, 4.54, 0.334], [-4.718, -0.908, 0.334], [-6.291, 1.816, 0.334], [-1.573, -0.908, 0.334], [-3.145, 1.816, 0.334], [-4.718, 4.54, 0.334], [-6.291, -3.632, 2.3], [-1.573, 4.54, 2.3], [-4.718, -0.908, 2.3], [-6.291, 1.816, 2.3], [-1.573, -0.908, 2.3], [-3.145, 1.816, 2.3], [-4.718, 4.54, 2.3], [-4.718, -2.724, 2.872], [-6.291, 0.0, 2.872], [-3.145, 0.0, 2.872], [-4.718, 2.724, 2.872], [0.0, 0.0, 2.872], [-1.573, 2.724, 2.872], [-3.145, 5.448, 2.872], [-4.717, -2.721, 4.761], [-6.29, 0.002, 4.762], [-3.146, 0.002, 4.762], [-4.717, 2.724, 4.762], [0.001, 0.0, 4.761], [-1.574, 2.725, 4.761], [-3.145, 5.45, 4.764], [-6.291, -3.63, 5.422], [-1.57, 4.541, 5.426], [-4.718, -0.905, 5.43], [-6.289, 1.818, 5.43], [-1.574, -0.903, 5.427], [-3.146, 1.817, 5.43], [-4.72, 4.54, 5.426], [-6.29, -3.628, 7.374], [-4.72, -0.903, 7.391], [-3.144, 1.816, 7.392], [-6.287, 1.822, 7.391], [-1.566, 4.542, 7.386], [-1.574, -0.899, 7.387], [-4.721, 4.539, 7.385], [-3.144, 5.451, 7.943], [-3.15, 0.002, 7.974], [-6.289, 0.01, 7.971], [-4.712, 2.724, 7.972], [-4.725, -2.722, 7.96], [-1.567, 2.721, 7.962], [-6.287, -5.436, 7.961], [-3.144, 5.452, 9.821], [-4.728, -2.727, 9.848], [0.002, 0.019, 9.85], [-1.56, 2.723, 9.851], [-6.289, 0.02, 9.874], [-3.156, -0.003, 9.88], [-4.703, 2.722, 9.876], [-1.568, -0.912, 10.532], [-4.711, 4.549, 10.534], [-1.576, 4.549, 10.533], [-6.296, 1.853, 10.589], [-4.742, -0.927, 10.588], [-3.113, 1.812, 10.594], [-6.288, -3.626, 10.623], [-4.212, 2.483, 12.868], [-3.676, -0.275, 12.872], [-6.33, 0.643, 12.882], [-6.838, 3.362, 12.887], [-1.59, 1.554, 12.874], [-5.786, -2.077, 12.878], [-4.727, 5.181, 12.945], [-2.12, 4.287, 12.945], [-2.646, 6.991, 12.95], [-4.734, 0.95, 15.011], [-2.664, 2.737, 15.034], [-7.326, 1.831, 15.046], [-4.228, -1.745, 15.028], [-5.27, 3.679, 15.048], [-2.108, 0.044, 15.039], [-6.845, -0.885, 15.04], [-6.312, -3.603, 15.042], [-3.166, 5.48, 15.065], [-5.286, -0.584, 17.182], [-1.09, 3.021, 17.182], [-4.749, -3.298, 17.187], [-3.186, 1.202, 17.183], [-0.542, 0.305, 17.182], [-5.775, 2.14, 17.191], [-2.663, -1.5, 17.177], [-1.595, 5.757, 17.197], [-3.692, 3.934, 17.191], [-5.795, -2.099, 19.346], [-1.596, 1.529, 19.346], [-6.849, 3.342, 19.36], [-3.693, -0.284, 19.353], [-2.653, 6.966, 19.34], [-6.314, 0.622, 19.345], [-4.747, 5.161, 19.344], [-2.119, 4.248, 19.368], [-4.214, 2.446, 19.345], [-6.33, -3.607, 21.5], [-2.138, -0.014, 21.484], [-7.384, 1.814, 21.504], [-4.231, -1.794, 21.49], [-3.196, 5.436, 21.516], [-6.841, -0.877, 21.528], [-5.265, 3.632, 21.503], [-2.641, 2.71, 21.522], [-4.722, 0.902, 21.477]]}}], "notes_on_the_results": {"notes": ["in 2 of its 4 cells the two crystals have mixed, so the interface isn't abrupt: the barrier there is that of the mixed layer found, and not of the contact's own crystal and face, and the interface energy includes the heat of that reaction, as far as this thin cell and short search let it go", "the search could add or remove atoms at the chemical potentials given, as if from a reservoir, and the interface energy includes what that gained; had the two crystals been their only source, with pure elements left over or the alloy's proportions shifted, the same cells would give 1.63 J/m², or less if those elements reacted in turn"]}, "run_times": ["structure search with the learned potential PET-MAD, 6 runs (79 to 182 atoms): 432 to 817 s each on 16 vCPUs (AMD EPYC).", "r²SCAN relaxation in our DFT code, 4 runs (79 to 182 atoms): 115 to 410 s each on 16 vCPUs (AMD EPYC, Intel Xeon).", "r²SCAN single point in our DFT code (79 atoms): 440 s on 16 vCPUs (AMD EPYC).", "r²SCAN single point in our DFT code, 3 runs (127 to 182 atoms): 200 to 738 s each on 16 vCPUs (AMD EPYC, Intel Xeon)."]}